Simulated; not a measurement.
{"formula": "BaGa2Br8", "space_group": "P2/c", "property": "relaxed structure and formation energy", "method": {"name": "r²SCAN+rVV10", "program": "dft", "known_error": "On layered crystals in our tests, it missed measured formation enthalpies by 0.08 eV per atom and volumes by 1.9% on average. Its competing phases and elements may have used any of our builds. Put on one zero, their energies agreed within 0.13 meV per atom in nine of ten, but about one magnetic run in fifty ended in another state."}, "notes": ["The hull is built from a list of measured and predicted phases of these elements, in the same method. Most of those were relaxed by a learned potential and then loosely by DFT, which in a few left the potential's cell as it was.", "A label such as Br1 counts that element's sites, in the structure's order.", "The formation energy is relative to bcc Ba, α-Ga and solid Br₂.", "The gap of a halide in r²SCAN+rVV10 is typically 25 to 35% too narrow, by our tests."], "caution": "Some of these results are doubtful; see the notes after them.", "values": {"formation_energy_eV_per_atom": -1.388, "energy_above_hull_meV_per_atom": 0, "cohesive_energy_eV_per_atom": 3.22, "band_gap_eV": 3.74, "gap_is_direct": false, "least_direct_gap_eV": 3.79, "density_g_per_cm3": 3.98, "volume_Å3_per_atom": 34.75, "magnetic_order": "none", "dimensions_of_bonding": 2, "is_polar": false, "nearest_neighbours_Å": {"Ga–Br": 2.34, "Ba–Br": 3.3}, "neighbours": {"Ba": "8 Br (2 at 3.30, 2 at 3.33 and 4 at 3.34 Å)", "Ga": "4 Br at 2.34 Å [GaBr₄ tetrahedron]", "Br1": "1 Ga at 2.34 Å and 1 Ba at 3.34 Å", "Br2": "1 Ga at 2.34 Å and 1 Ba at 3.33 Å", "Br3": "1 Ga at 2.34 Å and 1 Ba at 3.30 Å", "Br4": "1 Ga at 2.34 Å and 1 Ba at 3.34 Å"}, "lowest_mixture_of_other_formulas": [{"formula": "GaBr3", "space_group": "P2_1/c", "share_of_atoms": 0.727, "formation_energy_eV_per_atom": -0.912, "structure_is_from": "the Materials Project"}, {"formula": "BaBr2", "space_group": "Pnma", "share_of_atoms": 0.273, "formation_energy_eV_per_atom": -2.556, "structure_is_from": "the Materials Project"}], "energy_above_that_mixture_meV_per_atom": -28}, "structure": {"cell": {"a": 8.077, "b": 7.394, "c": 13.149, "beta": 103.19}, "sites": [["Ba", "2e", 0, 0.1366, 0.25], ["Ga", "4g", 0.2084, 0.2811, 0.947], ["Br", "4g", 0.0812, 0.2107, 0.6068], ["Br", "4g", 0.2688, 0.4297, 0.3937], ["Br", "4g", 0.2927, 0.2795, 0.1296], ["Br", "4g", 0.3591, 0.0693, 0.8715]], "relaxed_in": "r²SCAN+rVV10", "before_relaxation": {"source": "a guess, made by putting other elements into another crystal's structure, and relaxing or resizing it with learned potentials", "space_group": "P2/c", "cell": {"a": 8.44, "b": 7.535, "c": 13.328, "beta": 100.88}, "sites": [["Ba", "2e", 0, 0.1464, 0.25], ["Ga", "4g", 0.195, 0.2681, 0.9419], ["Br", "4g", 0.0798, 0.1957, 0.6032], ["Br", "4g", 0.2536, 0.4574, 0.3754], ["Br", "4g", 0.2781, 0.2877, 0.1194], ["Br", "4g", 0.3383, 0.0452, 0.875]]}}, "notes_on_the_results": {"notes": ["DFT reaches this structure both by itself and after a learned potential has taken the relaxation's first steps. No distortion of lower symmetry was looked for, except any that an order of spins or orbitals brings, so the crystal may be unstable against one.", "Through its 8 Br, Ba shares edges with 2 Ga, and corners with 4 Ga. Through its 4 Br, Ga shares an edge with 1 Ba, and corners with 2 Ba.", "The strongest bonds, judged by their lengths, form layers, and the shortest contact between those is Br–Br at 3.76 Å.", "Learned potentials relaxed some other structures of this formula and put them higher, and DFT didn't calculate them, so one may still be lower.", "No moments survive from a start with parallel spins.", "The band gap is indirect, from the zone-boundary point k = (0.5, 0, 0) to Γ. The least direct gap lies at Γ. Here k is in the reciprocal axes of the conventional cell."]}, "run_times": {"relaxation_and_ground_state": ["The learned potential PET-MAD, first guess at the structure, which DFT may not use (22 atoms): 16 s on 4 vCPUs (AMD EPYC).", "r²SCAN+rVV10 single point, 2 runs (22 atoms, 12 k-points, spin-polarised): 12 to 13 s each on 16 vCPUs (Intel Xeon).", "r²SCAN+rVV10 relaxation, 4 runs (22 atoms): from 10 s (8 k-points, 5 steps) to 31 s (60 k-points, 2 steps) on 16 vCPUs (Intel Xeon), summing to 73 s.", "r²SCAN+rVV10 single point with band energies, 2 runs (22 atoms, 12 k-points): 17 s (bands at 22 k-points) and 38 s (bands at 59 k-points) on 16 vCPUs (Intel Xeon).", "Together these used 42 vCPU-minutes."]}}